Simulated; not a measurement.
{"material": "amorphous La₀.₆Al₀.₄O₁.₅ on monolayer MoS₂", "family": "amorphous insulators on monolayer channels", "design": {"channel": "MoS2", "host": "La", "guest": "Al", "share": 0.4, "nitrogen": 0}, "what": "one periodic stack of amorphous La₀.₆Al₀.₄O₁.₅ and monolayer MoS₂, with two interfaces", "formula": "Al18La26Mo12H8O70S24", "method": "A stack is periodic, with one perfect trigonal prismatic sheet of 12 formula units between the two faces of a film of the insulator. The film was melted and quenched alone by the learned potential PET-MAD, with every mass set to 25 u, and four hydrogens on each face, which extra anions balance (two H₂O in an oxide). Restraints kept it within 21 Å, the anions apart, and each hydrogen on an anion near its face. That potential, with D3's dispersion, laid the sheet on the film and set the stack's height. Then r²SCAN+rVV10 relaxed its atoms for up to about eight steps at Γ, and r²SCAN at one other k-point lined up the sheet and the film's middle by the potentials at their atoms. The insulator's edges are medians over 6 cells of the glass alone, which PET-MAD quenched and r²SCAN relaxed. They are from PBE0 with 1/ε∞ of exact exchange, in one snapshot of PET-MAD's zero-point and 300 K vibrations. The sheet is cut from the 2H crystal, as r²SCAN+rVV10 relaxes that. Its edges are the free sheet's in HSE06, each moved as spin–orbit coupling moves r²SCAN's. The code is our DFT code, but for the crystal, the spin–orbit shifts and the glass's ε∞, which are VASP's.", "check_against_measurements": {"summary": "This method failed its check, against 20 barriers for holes by photoemission on MoS₂ and WS₂ of one or more layers. A change of insulator was 1.31 eV off (root mean square), where 0.5 was allowed and predicting no change gives 1.28. The values were 1.0 eV off, and the worst, one each of TiO₂ and ZnO, 2.5 eV. Three changes of channel on silica were 0.95 eV off, against 0.57. Six conduction edges by internal photoemission were from 0.4 eV too low to 1.4 eV too high. These figures are from before hydrogen was tethered to the anions in the melt. The channel's gap, which the barrier for electrons subtracts, is unchecked, as are the density, the permittivity and the bonds.", "properties": {}}, "caveats": ["The barriers rest on the dipoles of the film's faces, which the potential and the assumed amount of hydrogen set, and the standard errors leave that out. The potential feels no long-range field, and nothing keeps a film unpolarised. So a stack's barriers are for the film's middle, between faces whose own can differ by 2 eV. An insulator that is grown on a sheet may meet it quite differently, and its screening of the sheet's gap isn't included.", "A stack has a gap if r²SCAN gives it over 0.3 eV at its one k-point. The others are averaged in, and the mean is unsound if they are the majority.", "By our own rule, a cell is partly crystallised if its cations' strongest Bragg peak is over half a perfect crystal's. Glassy ones have 0.15 to 0.4 of it, and some lie between.", "The hybrid's gaps of these glasses can miss those of real films by about 2 eV either way. Silica's is 9.9 eV against a measured 8.9 (Afanas'ev and Stesmans, 2000).", "The quick quench leaves defects in some films, such as molecules of water, or silicon with under four anions."], "this_stack": {"electron_barrier_ev": 3.481, "hole_barrier_ev": 0.398, "r2scan_gap_at_one_k_point_ev": 0.897}, "mean_of_all_stacks": {"electron_barrier_ev": 3.421, "hole_barrier_ev": 0.458, "percent_with_a_gap": 100.0}, "partly_crystallised": false, "strongest_bragg_peak_of_the_cations": 0.171, "closest_pair_across_without_hydrogen": {"atoms": "S–O", "angstrom": 2.73}, "hydrogens_on_no_anion": 0, "oxygens_with_two_or_more_hydrogens": 0, "quench_ps": 15.3, "structure_from_learned_potential": {"lattice_angstrom": [[11.0, 0.0, 0.0], [-5.5, 9.526, 0.0], [0.0, 0.0, 26.013]], "sites_fractional": [["Mo", 0.1689, 0.6744, 0.0556], ["S", 0.836, 0.3416, 0.9961], ["S", 0.8356, 0.3423, 0.1159], ["Mo", 0.3347, 0.0083, 0.0549], ["S", 0.0022, 0.6741, 0.996], ["S", 0.0026, 0.6751, 0.1154], ["Mo", 0.1705, 0.1757, 0.0559], ["S", 0.8368, 0.8406, 0.996], ["S", 0.8367, 0.8416, 0.1155], ["Mo", 0.3359, 0.5086, 0.0558], ["S", 0.0043, 0.1773, 0.997], ["S", 0.0034, 0.1755, 0.1157], ["Mo", 0.5012, 0.8401, 0.0563], ["S", 0.1689, 0.508, 0.9961], ["S", 0.1698, 0.5092, 0.1156], ["Mo", 0.5029, 0.3438, 0.0551], ["S", 0.1683, 0.0077, 0.9955], ["S", 0.169, 0.0081, 0.1152], ["Mo", 0.67, 0.6746, 0.056], ["S", 0.3358, 0.3428, 0.9959], ["S", 0.3369, 0.3431, 0.1157], ["Mo", 0.8376, 0.0079, 0.056], ["S", 0.5039, 0.6756, 0.9962], ["S", 0.5031, 0.6749, 0.1156], ["Mo", 0.6685, 0.1767, 0.0558], ["S", 0.3364, 0.8417, 0.9957], ["S", 0.3353, 0.8425, 0.1153], ["Mo", 0.8356, 0.5078, 0.056], ["S", 0.5023, 0.1755, 0.9947], ["S", 0.4991, 0.1767, 0.1136], ["Mo", 0.0025, 0.841, 0.0556], ["S", 0.6707, 0.5095, 0.996], ["S", 0.6698, 0.509, 0.1162], ["Mo", 0.0027, 0.3428, 0.0563], ["S", 0.6687, 0.0086, 0.9981], ["S", 0.6693, 0.0084, 0.1154], ["La", 0.9688, 0.6981, 0.7252], ["O", 0.2385, 0.1229, 0.7444], ["O", 0.9699, 0.704, 0.5001], ["O", 0.3819, 0.8063, 0.549], ["O", 0.065, 0.785, 0.6002], ["Al", 0.5554, 0.0128, 0.2559], ["Al", 0.8163, 0.2417, 0.464], ["Al", 0.4116, 0.2172, 0.6232], ["O", 0.9644, 0.9005, 0.6751], ["O", 0.6857, 0.4174, 0.4438], ["Al", 0.9743, 0.6338, 0.5607], ["O", 0.8918, 0.2738, 0.738], ["La", 0.9117, 0.5612, 0.4171], ["O", 0.1342, 0.2664, 0.6334], ["O", 0.292, 0.3888, 0.3643], ["Al", 0.0521, 0.4425, 0.7394], ["O", 0.4161, 0.7897, 0.7597], ["La", 0.2314, 0.7522, 0.8182], ["O", 0.3338, 0.0635, 0.5017], ["O", 0.6007, 0.683, 0.7327], ["Al", 0.2863, 0.0188, 0.7073], ["O", 0.9412, 0.1838, 0.4605], ["La", 0.7325, 0.3797, 0.7933], ["O", 0.4791, 0.2845, 0.3611], ["O", 0.9357, 0.271, 0.5684], ["La", 0.6133, 0.3824, 0.5268], ["O", 0.6675, 0.1839, 0.5043], ["O", 0.3685, 0.304, 0.5732], ["O", 0.4961, 0.8881, 0.6531], ["Al", 0.7944, 0.1174, 0.7754], ["O", 0.2049, 0.4209, 0.5088], ["O", 0.7087, 0.3734, 0.2963], ["O", 0.4603, 0.0779, 0.725], ["O", 0.5831, 0.1476, 0.2148], ["La", 0.0228, 0.9058, 0.3561], ["La", 0.2114, 0.1857, 0.4951], ["Al", 0.0742, 0.5517, 0.3082], ["O", 0.6641, 0.9726, 0.7373], ["La", 0.3359, 0.4514, 0.2857], ["O", 0.8145, 0.6751, 0.3739], ["O", 0.651, 0.8288, 0.8314], ["O", 0.8478, 0.0868, 0.6472], ["O", 0.3686, 0.7247, 0.8826], ["O", 0.1239, 0.0963, 0.8766], ["La", 0.5442, 0.5008, 0.3998], ["O", 0.8378, 0.8405, 0.2883], ["O", 0.1905, 0.4031, 0.7453], ["O", 0.0131, 0.4226, 0.258], ["O", 0.1021, 0.8682, 0.8096], ["O", 0.8219, 0.0108, 0.9002], ["O", 0.5542, 0.5535, 0.3055], ["O", 0.8758, 0.0372, 0.3577], ["La", 0.3279, 0.8324, 0.3463], ["O", 0.766, 0.4588, 0.7128], ["Al", 0.4911, 0.9399, 0.7166], ["Al", 0.7394, 0.9105, 0.3151], ["O", 0.0992, 0.5772, 0.561], ["O", 0.4057, 0.8467, 0.249], ["O", 0.734, 0.2004, 0.4035], ["O", 0.9875, 0.434, 0.3595], ["La", 0.7753, 0.6124, 0.2836], ["La", 0.8069, 0.2333, 0.3212], ["O", 0.2586, 0.0553, 0.6411], ["O", 0.4544, 0.9095, 0.4294], ["O", 0.2102, 0.8346, 0.7072], ["Al", 0.9783, 0.158, 0.5997], ["O", 0.949, 0.4176, 0.4778], ["La", 0.7085, 0.8508, 0.6567], ["La", 0.4283, 0.4429, 0.7449], ["La", 0.1842, 0.4716, 0.4144], ["O", 0.6383, 0.6065, 0.5144], ["La", 0.4421, 0.6233, 0.5293], ["Al", 0.0763, 0.9415, 0.6205], ["O", 0.3623, 0.5581, 0.6176], ["O", 0.442, 0.6475, 0.4384], ["O", 0.5064, 0.3455, 0.8024], ["O", 0.9106, 0.0531, 0.7843], ["La", 0.2399, 0.8318, 0.4844], ["La", 0.3126, 0.1119, 0.829], ["O", 0.4092, 0.3425, 0.6674], ["O", 0.8061, 0.6524, 0.7994], ["O", 0.0171, 0.0254, 0.5744], ["O", 0.0474, 0.5238, 0.6804], ["La", 0.9042, 0.8965, 0.8449], ["La", 0.5805, 0.0119, 0.5661], ["La", 0.8125, 0.3464, 0.6477], ["O", 0.1712, 0.6738, 0.4188], ["La", 0.5855, 0.9612, 0.8825], ["Al", 0.0501, 0.4154, 0.5304], ["O", 0.7146, 0.8996, 0.4523], ["La", 0.0578, 0.1531, 0.7162], ["La", 0.8319, 0.822, 0.5116], ["La", 0.497, 0.1529, 0.4236], ["O", 0.3944, 0.9735, 0.8507], ["O", 0.7102, 0.0155, 0.2714], ["O", 0.2382, 0.9574, 0.3869], ["O", 0.6716, 0.8493, 0.5709], ["O", 0.0446, 0.6943, 0.3114], ["O", 0.5633, 0.2129, 0.6086], ["O", 0.8169, 0.5, 0.5852], ["Al", 0.5261, 0.2507, 0.3016], ["La", 0.2515, 0.7, 0.6336], ["Al", 0.3103, 0.3821, 0.6213], ["O", 0.9938, 0.9712, 0.4422], ["O", 0.4146, 0.3341, 0.4645], ["O", 0.5155, 0.0824, 0.3118], ["Al", 0.8755, 0.0317, 0.4249], ["O", 0.2489, 0.5974, 0.3189], ["Al", 0.5802, 0.801, 0.7714], ["O", 0.5836, 0.8309, 0.3525], ["O", 0.7084, 0.1587, 0.8221], ["O", 0.021, 0.5467, 0.7837], ["Al", 0.5534, 0.8257, 0.4187], ["O", 0.4046, 0.2589, 0.2574], ["H", 0.3558, 0.8217, 0.217], ["H", 0.4093, 0.2256, 0.2237], ["H", 0.0036, 0.4364, 0.2221], ["H", 0.6512, 0.1836, 0.1876], ["H", 0.1146, 0.1584, 0.9002], ["H", 0.883, 0.0783, 0.9252], ["H", 0.3717, 0.6469, 0.8981], ["H", 0.722, 0.6464, 0.7847]]}, "structure_after_r2scan": {"lattice_angstrom": [[11.0, 0.0, 0.0], [-5.5, 9.526, 0.0], [0.0, 0.0, 26.013]], "sites_fractional": [["Mo", 0.2008, 0.7311, 0.0578], ["S", 0.867, 0.3983, 0.9982], ["S", 0.8674, 0.3981, 0.1184], ["Mo", 0.3679, 0.0656, 0.0584], ["S", 0.0339, 0.7315, 0.9981], ["S", 0.0344, 0.7308, 0.1185], ["Mo", 0.2007, 0.2313, 0.0576], ["S", 0.8694, 0.8966, 0.9985], ["S", 0.8674, 0.8987, 0.1184], ["Mo", 0.3669, 0.5652, 0.0575], ["S", 0.0343, 0.2318, 0.9976], ["S", 0.0338, 0.2305, 0.1177], ["Mo", 0.5339, 0.8985, 0.0583], ["S", 0.1998, 0.5646, 0.9976], ["S", 0.2009, 0.5646, 0.118], ["Mo", 0.5338, 0.3994, 0.057], ["S", 0.201, 0.0637, 0.9982], ["S", 0.2015, 0.066, 0.1184], ["Mo", 0.7015, 0.7322, 0.0582], ["S", 0.3664, 0.3983, 0.9971], ["S", 0.3672, 0.3986, 0.1175], ["Mo", 0.8677, 0.064, 0.0573], ["S", 0.5351, 0.7326, 0.9978], ["S", 0.5337, 0.7313, 0.118], ["Mo", 0.7, 0.232, 0.0584], ["S", 0.3673, 0.8988, 0.998], ["S", 0.3672, 0.8982, 0.118], ["Mo", 0.8675, 0.5649, 0.0583], ["S", 0.5336, 0.2313, 0.9974], ["S", 0.5338, 0.2351, 0.1173], ["Mo", 0.0348, 0.8979, 0.0588], ["S", 0.7021, 0.5663, 0.9977], ["S", 0.7, 0.5646, 0.118], ["Mo", 0.0339, 0.398, 0.058], ["S", 0.6994, 0.066, 0.9985], ["S", 0.7023, 0.0649, 0.1177], ["La", 0.9507, 0.67, 0.7128], ["O", 0.2325, 0.1109, 0.7499], ["O", 0.9653, 0.6913, 0.5038], ["O", 0.376, 0.7872, 0.5497], ["O", 0.0493, 0.7609, 0.6079], ["Al", 0.5402, 0.9835, 0.2517], ["Al", 0.8087, 0.2215, 0.4631], ["Al", 0.4022, 0.1951, 0.6246], ["O", 0.9524, 0.8895, 0.6756], ["O", 0.6797, 0.3967, 0.4444], ["Al", 0.9671, 0.617, 0.5639], ["O", 0.8879, 0.2612, 0.7369], ["La", 0.9042, 0.5461, 0.4194], ["O", 0.1231, 0.2457, 0.6331], ["O", 0.2841, 0.365, 0.3641], ["Al", 0.0464, 0.4317, 0.7393], ["O", 0.4131, 0.7861, 0.7637], ["La", 0.2163, 0.7521, 0.8179], ["O", 0.318, 0.0394, 0.4994], ["O", 0.5913, 0.6713, 0.7327], ["Al", 0.2777, 0.0061, 0.712], ["O", 0.933, 0.1627, 0.458], ["La", 0.7306, 0.3728, 0.7933], ["O", 0.4971, 0.2779, 0.3574], ["O", 0.9309, 0.2548, 0.5666], ["La", 0.6068, 0.3634, 0.5272], ["O", 0.6615, 0.1649, 0.5043], ["O", 0.3585, 0.2801, 0.5734], ["O", 0.486, 0.8683, 0.655], ["Al", 0.7901, 0.1078, 0.7753], ["O", 0.1986, 0.4044, 0.5074], ["O", 0.6914, 0.3358, 0.2769], ["O", 0.4556, 0.067, 0.7224], ["O", 0.5503, 0.0903, 0.1998], ["La", 0.0127, 0.8838, 0.3538], ["La", 0.2021, 0.1667, 0.4934], ["Al", 0.0592, 0.5281, 0.3072], ["O", 0.6602, 0.9615, 0.7382], ["La", 0.3259, 0.4311, 0.2855], ["O", 0.801, 0.65, 0.3727], ["O", 0.6433, 0.8142, 0.833], ["O", 0.8293, 0.075, 0.6438], ["O", 0.3541, 0.7172, 0.8849], ["O", 0.1124, 0.1133, 0.8799], ["La", 0.5388, 0.4848, 0.3995], ["O", 0.8274, 0.8185, 0.2855], ["O", 0.1848, 0.3924, 0.7449], ["O", 0.9989, 0.4008, 0.2567], ["O", 0.105, 0.8781, 0.8298], ["O", 0.8112, 0.9998, 0.9059], ["O", 0.5465, 0.5309, 0.3026], ["O", 0.8633, 0.0177, 0.3543], ["La", 0.3166, 0.8107, 0.3452], ["O", 0.7532, 0.4341, 0.711], ["Al", 0.487, 0.9291, 0.7178], ["Al", 0.7283, 0.8889, 0.3116], ["O", 0.0936, 0.5625, 0.5606], ["O", 0.3949, 0.8137, 0.247], ["O", 0.7231, 0.1761, 0.4029], ["O", 0.9683, 0.4144, 0.3588], ["La", 0.7684, 0.5875, 0.2841], ["La", 0.7916, 0.2087, 0.3206], ["O", 0.2463, 0.036, 0.6447], ["O", 0.4447, 0.8901, 0.4274], ["O", 0.1941, 0.8223, 0.7188], ["Al", 0.9676, 0.1391, 0.5989], ["O", 0.9426, 0.3978, 0.4768], ["La", 0.7016, 0.8365, 0.6572], ["La", 0.4235, 0.429, 0.7451], ["La", 0.1732, 0.4505, 0.4126], ["O", 0.6333, 0.588, 0.5117], ["La", 0.4375, 0.6058, 0.5277], ["Al", 0.0664, 0.9254, 0.6221], ["O", 0.3506, 0.5361, 0.6161], ["O", 0.4319, 0.6286, 0.4362], ["O", 0.5047, 0.3399, 0.8054], ["O", 0.9069, 0.0455, 0.786], ["La", 0.2336, 0.8094, 0.4849], ["La", 0.3047, 0.1135, 0.8371], ["O", 0.3971, 0.3219, 0.6676], ["O", 0.8131, 0.653, 0.792], ["O", 0.0071, 0.0054, 0.5745], ["O", 0.0396, 0.5086, 0.6792], ["La", 0.9021, 0.8911, 0.8462], ["La", 0.5758, 0.9942, 0.5666], ["La", 0.8026, 0.3162, 0.6467], ["O", 0.1617, 0.6561, 0.417], ["La", 0.5756, 0.9498, 0.8802], ["Al", 0.0451, 0.4007, 0.5297], ["O", 0.705, 0.8788, 0.4495], ["La", 0.0559, 0.1432, 0.7172], ["La", 0.8249, 0.8064, 0.5104], ["La", 0.487, 0.1345, 0.4223], ["O", 0.3925, 0.9765, 0.855], ["O", 0.6987, 0.9931, 0.2668], ["O", 0.2316, 0.9443, 0.3807], ["O", 0.6636, 0.8286, 0.5706], ["O", 0.0339, 0.6734, 0.3084], ["O", 0.554, 0.1912, 0.6088], ["O", 0.8096, 0.4804, 0.5871], ["Al", 0.5144, 0.2284, 0.2966], ["La", 0.2498, 0.6793, 0.6333], ["Al", 0.2997, 0.3601, 0.6204], ["O", 0.9828, 0.9495, 0.4387], ["O", 0.4076, 0.3121, 0.4632], ["O", 0.5047, 0.0607, 0.3058], ["Al", 0.8653, 0.0115, 0.4218], ["O", 0.2324, 0.5706, 0.319], ["Al", 0.5745, 0.7896, 0.7725], ["O", 0.5732, 0.8107, 0.3496], ["O", 0.7076, 0.1508, 0.8229], ["O", 0.0133, 0.5363, 0.7827], ["Al", 0.5441, 0.8066, 0.4161], ["O", 0.3827, 0.2299, 0.256], ["H", 0.3301, 0.7858, 0.2189], ["H", 0.3719, 0.1844, 0.2234], ["H", 0.9686, 0.4123, 0.2233], ["H", 0.6282, 0.1853, 0.2041], ["H", 0.0964, 0.1916, 0.8827], ["H", 0.8866, 0.0828, 0.9214], ["H", 0.3664, 0.6369, 0.8886], ["H", 0.7289, 0.6496, 0.7781]]}, "definitions": "The barrier for holes is the channel's valence edge less the insulator's, and that for electrons is the insulator's conduction edge less the channel's. By our own rule, the glass's valence edge passes over one filled level for every 20 anions, which in oxides usually puts it 0.2 to 0.7 eV under the highest, and with nitrogen can put it further. Its conduction edge passes over up to as many empty levels that are spread over fewer than ten atoms.", "run_times": ["r²SCAN and HSE06 on the channel in our DFT code, 2 runs (3 to 12 atoms): 8 to 30 s each on 16 vCPUs (AMD EPYC, Intel Xeon).", "melt, quench and vibrations of the glass with PET-MAD, 6 runs (100 atoms): 806 to 864 s each on 4 vCPUs (Intel Xeon).", "r²SCAN relaxation of the glass in our DFT code, 6 runs (100 atoms): 93 to 363 s each on 16 vCPUs (AMD EPYC, Intel Xeon).", "levels of the glass in our DFT code, once with HSE06 and twice with dielectric-dependent PBE0, 6 runs (100 atoms): 216 to 385 s each on 16 vCPUs (AMD EPYC).", "melt and quench of the film with PET-MAD, 16 runs (122 atoms): 1,519 to 2,433 s each on 4 vCPUs (AMD EPYC).", "relaxation of the sheet on the film with PET-MAD and D3, 16 runs (158 atoms): 473 to 673 s each on 4 vCPUs (AMD EPYC).", "r²SCAN+rVV10 relaxation of the stack in our DFT code, 16 runs (158 atoms): 81 to 330 s each on 16 vCPUs (AMD EPYC, Intel Xeon)."]}